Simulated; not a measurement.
{"material": "amorphous SiO₂/largely crystalline HfO₂ with an oxide layer of B, at 3.6×10¹⁴ cations/cm²", "family": "thinner and thicker dipole layers between amorphous silica and largely crystalline hafnia", "design": {"dopant": "B", "codopant": null, "share": 50, "cations": 4}, "added_cations_1e14_per_cm2": {"B": 3.63}, "method": "Learned potentials made this structure. NEP89 quenched the two films, and PET-MAD relaxed them, and then, with every mass set to 25 u, melted the middle of the stack at 5000 K, held it at 3200 K for 4.5 ps, cooled it to 1400 K in 9 ps and then to 100 K, and relaxed it. r²SCAN at 500 eV (PAW, Γ point, dipole correction) then relaxed it for up to 12 steps, towards 0.12 eV/Å. Atoms tagged 0 stayed where the potentials put them, and those tagged 2 moved as one body. The undoped stacks' and crystalline oxides' values were calculated beforehand in the DFT code, with the same PAW files. A threshold shift is the vacuum step of a blank, which is the same stack with a layer of HfO₂, less this stack's. The blank's layer has as many cations as this one. What HSE06 adds to the blank is taken from a blank with eight. No cell was tested for whether bonds still join the silica to the hafnia.", "check_against_measurements": "At this dose the method failed its check. With La, Al and Y, mean shifts from the blank were 0.165 V off, where predicting no shift gives 0.166, though the three came out in the measured order. From the stack with no layer, which wasn't the check's zero, they were 0.05 V off. The measured values were interpolated or scaled from other doses, and the other elements and quantities are unchecked at this one. No measured shift was compared for B.", "limits": "There is no silicon channel, gate metal or fixed charge, and the layer was put at the interface by hand. The potentials have no explicit long-range electrostatics. PET-MAD's energies favour large dipoles more than r²SCAN's do, so it probably exaggerates differences between layers. The slab's free faces can set its gap. The melt's height is fixed by an assumed volume for each oxide, which the added thickness mostly repeats.", "note": "This is one small glass. Its step scatters from glass to glass by 0.6 to 1.2 V, depending on the layer, so only the mean of many is a prediction. A state's shares are as the DFT code divides it among the atoms, and another division would give other shares.", "zero_of_the_shifts": "The blank only adds HfO₂ to HfO₂, which should shift nothing, yet its vacuum step lies 0.21 ± 0.05 V from that of the stack with no layer, for an unknown cause. So the zero of these shifts is unsure by about that much, and those from the blank were mostly more negative than the measured ones. This layer's mean shift is negative from the blank and positive from the stack with no layer, so the calculation doesn't show which way it moves a threshold.", "threshold_shift_of_all_cells_V": {"mean": -0.098, "standard_error": 0.08, "cells": 127, "mean_from_the_stack_with_no_layer": 0.111}, "r2SCAN": {"vacuum_step_hafnia_less_silica_eV": -1.461, "slab_gap_eV": 4.513, "highest_filled_state_shares": {"Si": 0.0, "O": 0.95, "Hf": 0.04, "B": 0.01}, "lowest_empty_state_shares": {"Si": 0.0, "O": 0.39, "Hf": 0.6, "B": 0.0}, "threshold_shift_V": -0.07, "largest_force_left_eV_per_angstrom": 0.459, "dopants": {"B": {"effective_coordination_number": 2.97, "oxygen_bond_angstrom": 1.368, "share_of_its_oxygens_on_Si": 0.42, "share_of_its_oxygens_on_Hf": 0.58}}, "Si_O_Si_bridges": 42, "oxygens_on_one_Si": 12, "O_O_bonds": 0}, "structure_from_the_learned_potentials": {"cell_angstrom": [10.5, 10.5, 27.0], "elements": "Si O O Si O O O O O O O O O O Si O O O O Si O Si O Si O O O Si O O Si O Si Si O O O O O Si O O Si Si Si Si Si O O O O O O Si Si O O O Si Si Si Si O O O O O O Si Si O O O O Hf O O Hf Hf O O Hf O O O O O Hf Hf O O Hf Hf O O Hf O O O O O Hf O O O Hf Hf Hf O O Hf O O O Hf O O O O O O O O Hf O Hf Hf Hf Hf O O O O O O O O Hf Hf Hf Hf O O O O O O O B B B O B O", "tags": "1001111100110100100000001010110110011001000101000001100100111100111110012212212222211111122211212111212122211212122211221122112121112212122211111111111111", "positions_angstrom": [[5.631, 4.991, 9.67], [6.033, 1.217, 6.135], [3.886, 8.082, 8.451], [3.608, 6.281, 11.33], [1.29, 0.976, 12.169], [0.685, 6.542, 11.531], [9.581, 0.675, 9.927], [5.055, 3.521, 10.226], [4.447, 2.524, 7.862], [1.002, 2.716, 5.098], [3.105, 2.752, 12.58], [7.199, 1.785, 10.828], [8.086, 0.843, 7.821], [1.407, 8.076, 9.537], [3.244, 1.565, 8.391], [6.092, 9.52, 7.667], [2.652, 5.49, 10.25], [9.304, 9.105, 7.87], [6.905, 5.936, 5.864], [1.547, 9.244, 5.702], [5.449, 5.414, 8.114], [9.769, 4.477, 8.331], [0.288, 3.91, 7.231], [2.596, 6.413, 5.825], [1.334, 8.453, 16.269], [10.462, 9.365, 5.423], [7.743, 9.596, 10.068], [6.982, 0.121, 6.837], [6.242, 3.49, 12.628], [5.041, 6.189, 10.596], [2.14, 1.703, 5.713], [0.061, 9.97, 14.238], [7.269, 7.237, 13.244], [4.805, 9.402, 8.638], [7.857, 9.764, 5.769], [9.423, 3.37, 9.449], [3.008, 7.795, 11.537], [8.753, 5.523, 7.641], [1.642, 5.239, 5.227], [2.769, 1.497, 11.627], [5.622, 3.816, 5.962], [9.032, 7.354, 5.806], [8.516, 5.862, 6.077], [8.722, 1.308, 11.186], [4.952, 2.414, 6.311], [0.232, 10.376, 12.687], [9.152, 8.893, 6.235], [4.192, 6.049, 5.806], [2.104, 0.169, 5.161], [2.278, 7.878, 5.12], [9.487, 4.816, 5.216], [2.771, 1.731, 9.976], [0.561, 9.073, 11.824], [5.515, 5.344, 6.478], [2.284, 7.912, 8.202], [5.239, 9.3, 10.166], [2.138, 6.531, 7.38], [2.01, 1.713, 7.349], [8.711, 10.246, 8.902], [1.426, 7.934, 11.147], [1.053, 5.38, 10.462], [6.468, 3.251, 11.055], [3.814, 0.082, 8.229], [1.738, 9.137, 7.306], [0.174, 5.568, 9.149], [9.09, 0.321, 12.477], [7.136, 4.564, 10.236], [3.917, 0.39, 11.964], [6.531, 9.221, 11.106], [0.465, 4.179, 5.641], [3.65, 2.209, 5.364], [6.87, 7.795, 11.763], [7.527, 10.139, 21.835], [2.279, 3.128, 21.853], [7.652, 8.347, 17.76], [2.28, 10.132, 21.841], [4.723, 6.625, 21.902], [8.397, 10.165, 14.761], [6.152, 3.128, 20.361], [9.967, 3.132, 21.899], [7.527, 3.135, 21.829], [0.907, 10.133, 20.369], [9.968, 6.635, 21.893], [2.065, 0.954, 16.044], [6.354, 6.621, 18.141], [6.544, 10.073, 18.243], [4.027, 8.05, 15.977], [3.414, 4.107, 13.969], [7.887, 4.711, 17.776], [2.279, 6.635, 21.851], [4.723, 3.123, 21.897], [0.909, 3.134, 20.378], [1.874, 4.744, 17.297], [8.322, 3.175, 14.721], [10.292, 4.883, 20.083], [2.678, 8.028, 17.558], [2.316, 8.38, 19.889], [8.985, 6.721, 17.99], [10.164, 4.895, 17.224], [4.617, 10.335, 14.198], [7.564, 8.382, 19.884], [6.992, 4.566, 14.148], [10.29, 8.384, 20.077], [8.382, 2.76, 17.055], [2.318, 4.885, 19.896], [8.822, 8.383, 21.466], [3.571, 1.375, 21.474], [5.003, 9.891, 16.082], [0.943, 6.594, 18.161], [7.565, 4.89, 19.88], [2.81, 1.172, 17.819], [4.722, 10.125, 21.899], [6.43, 8.366, 16.213], [9.968, 10.133, 21.892], [8.818, 1.383, 21.463], [7.562, 1.384, 19.877], [1.774, 2.992, 18.123], [6.871, 0.565, 15.74], [10.291, 1.386, 20.079], [5.036, 1.376, 20.078], [9.004, 9.391, 16.569], [9.414, 2.67, 11.692], [5.041, 4.879, 20.086], [3.571, 8.375, 21.475], [6.338, 3.371, 18.287], [5.332, 6.478, 16.167], [8.819, 4.883, 21.466], [6.719, 1.51, 17.6], [6.153, 10.129, 20.367], [3.694, 9.764, 17.764], [9.553, 1.319, 15.587], [8.05, 8.452, 13.957], [2.315, 1.388, 19.889], [5.039, 8.377, 20.084], [5.012, 4.539, 15.079], [7.529, 6.634, 21.845], [4.776, 1.387, 17.059], [0.91, 6.634, 20.374], [6.158, 6.629, 20.372], [3.574, 4.876, 21.479], [0.533, 10.243, 16.298], [3.517, 5.615, 12.786], [3.472, 6.046, 17.336], [6.008, 6.688, 14.151], [7.205, 5.358, 16.104], [0.697, 3.924, 11.041], [1.11, 10.344, 18.247], [2.098, 4.332, 15.416], [10.184, 6.154, 17.741], [8.818, 2.455, 15.742], [10.017, 3.358, 10.705], [6.158, 10.183, 12.393], [4.862, 10.483, 12.872], [8.104, 5.851, 13.144]]}, "structure_after_r2SCAN": {"cell_angstrom": [10.5, 10.5, 27.0], "elements": "Si O O Si O O O O O O O O O O Si O O O O Si O Si O Si O O O Si O O Si O Si Si O O O O O Si O O Si Si Si Si Si O O O O O O Si Si O O O Si Si Si Si O O O O O O Si Si O O O O Hf O O Hf Hf O O Hf O O O O O Hf Hf O O Hf Hf O O Hf O O O O O Hf O O O Hf Hf Hf O O Hf O O O Hf O O O O O O O O Hf O Hf Hf Hf Hf O O O O O O O O Hf Hf Hf Hf O O O O O O O B B B O B O", "tags": "1001111100110100100000001010110110011001000101000001100100111100111110012212212222211111122211212111212122211212122211221122112121112212122211111111111111", "positions_angstrom": [[5.646, 5.007, 9.664], [6.033, 1.217, 6.135], [3.886, 8.082, 8.451], [3.671, 6.318, 11.339], [1.459, 1.08, 12.124], [0.672, 6.599, 11.56], [9.612, 0.748, 9.897], [5.064, 3.545, 10.243], [4.447, 2.524, 7.862], [1.002, 2.716, 5.098], [3.331, 2.84, 12.466], [7.188, 1.791, 10.88], [8.086, 0.843, 7.821], [1.41, 7.981, 9.514], [3.244, 1.565, 8.391], [6.092, 9.52, 7.667], [2.65, 5.469, 10.378], [9.304, 9.105, 7.87], [6.905, 5.936, 5.864], [1.547, 9.244, 5.702], [5.449, 5.414, 8.114], [9.769, 4.477, 8.331], [0.288, 3.91, 7.231], [2.596, 6.413, 5.825], [2.139, 8.695, 15.875], [10.462, 9.365, 5.423], [7.796, 9.678, 10.036], [6.982, 0.121, 6.837], [6.25, 3.568, 12.651], [5.052, 6.248, 10.512], [2.14, 1.703, 5.713], [0.445, 9.873, 14.026], [7.75, 7.214, 12.915], [4.805, 9.402, 8.638], [7.857, 9.764, 5.769], [9.413, 3.382, 9.448], [3.018, 7.808, 11.552], [8.753, 5.523, 7.641], [1.642, 5.239, 5.227], [2.934, 1.567, 11.585], [5.622, 3.816, 5.962], [9.032, 7.354, 5.806], [8.516, 5.862, 6.077], [8.744, 1.329, 11.179], [4.952, 2.414, 6.311], [0.411, 10.444, 12.531], [9.152, 8.893, 6.235], [4.192, 6.049, 5.806], [2.104, 0.169, 5.161], [2.278, 7.878, 5.12], [9.487, 4.816, 5.216], [2.82, 1.774, 9.953], [0.633, 9.231, 11.53], [5.515, 5.344, 6.478], [2.284, 7.912, 8.202], [5.283, 9.265, 10.147], [2.138, 6.531, 7.38], [2.01, 1.713, 7.349], [8.766, 10.287, 8.88], [1.451, 7.949, 11.119], [1.036, 5.405, 10.513], [6.48, 3.273, 11.055], [3.814, 0.082, 8.229], [1.738, 9.137, 7.306], [0.188, 5.552, 9.17], [9.265, 0.375, 12.445], [7.147, 4.58, 10.244], [4.098, 0.456, 11.889], [6.614, 9.165, 11.017], [0.465, 4.179, 5.641], [3.65, 2.209, 5.364], [7.066, 7.719, 11.526], [8.286, 10.343, 21.503], [3.038, 3.332, 21.52], [8.334, 8.514, 17.471], [3.038, 10.336, 21.508], [5.481, 6.829, 21.569], [8.837, 9.966, 14.647], [6.91, 3.332, 20.029], [10.725, 3.336, 21.566], [8.285, 3.339, 21.496], [1.665, 10.337, 20.037], [10.727, 6.839, 21.56], [2.594, 1.238, 15.721], [7.018, 6.892, 17.797], [7.198, 10.263, 17.908], [4.886, 8.24, 15.823], [4.137, 4.068, 13.77], [8.701, 4.832, 17.443], [3.038, 6.839, 21.519], [5.481, 3.327, 21.564], [1.667, 3.338, 20.046], [2.556, 4.922, 17.028], [8.847, 3.227, 14.439], [11.05, 5.086, 19.751], [3.381, 8.253, 17.24], [3.074, 8.584, 19.557], [9.673, 6.887, 17.687], [10.889, 5.114, 16.868], [4.919, 10.665, 14.132], [8.322, 8.586, 19.552], [7.505, 4.61, 13.957], [11.048, 8.588, 19.745], [9.135, 2.88, 16.748], [3.077, 5.089, 19.564], [9.58, 8.587, 21.134], [4.33, 1.579, 21.142], [5.685, 10.134, 15.863], [1.635, 6.833, 17.822], [8.324, 5.094, 19.548], [3.419, 1.403, 17.459], [5.481, 10.329, 21.567], [7.336, 8.75, 15.737], [10.727, 10.337, 21.56], [9.577, 1.587, 21.131], [8.321, 1.587, 19.545], [2.359, 3.195, 17.891], [7.47, 0.802, 15.446], [11.049, 1.59, 19.747], [5.794, 1.58, 19.745], [9.752, 9.472, 16.414], [9.348, 2.729, 11.692], [5.799, 5.083, 19.754], [4.33, 8.579, 21.142], [7.096, 3.594, 17.956], [5.983, 6.537, 15.95], [9.577, 5.086, 21.134], [7.374, 1.718, 17.285], [6.911, 10.333, 20.034], [4.344, 10.023, 17.455], [10.089, 1.324, 15.239], [8.681, 8.391, 13.477], [3.074, 1.592, 19.557], [5.797, 8.58, 19.751], [5.654, 4.645, 15.044], [8.287, 6.838, 21.513], [5.414, 1.652, 16.794], [1.668, 6.837, 20.042], [6.916, 6.833, 20.039], [4.333, 5.08, 21.147], [1.162, 10.413, 15.952], [3.867, 5.697, 12.805], [4.14, 6.235, 17.044], [6.58, 6.739, 13.968], [7.936, 5.492, 15.823], [0.654, 3.958, 11.088], [1.79, 10.515, 17.91], [2.869, 4.321, 15.245], [10.886, 6.372, 17.409], [9.424, 2.486, 15.406], [9.985, 3.402, 10.715], [6.291, 10.069, 12.339], [5.062, 10.577, 12.79], [8.49, 5.777, 12.73]]}, "run_times": ["melt and quench of 2 cells with the learned potential PET-MAD, 64 runs (154 atoms): 2,157 to 5,452 s each on 4 vCPUs (AMD EPYC, Intel Xeon).", "r²SCAN relaxation, 128 runs (154 atoms): 102 to 802 s each on 16 vCPUs (AMD EPYC, Intel Xeon).", "HSE06 single point, 4 runs (154 atoms): 323 to 417 s each on 16 vCPUs (AMD EPYC)."]}